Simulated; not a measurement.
{"formula": "CsAuTl", "space_group": "P2_1/c", "property": "relaxed structure and formation energy", "method": {"name": "r²SCAN", "program": "dft", "known_error": "On alloys and other crystals with few anions or none in our tests, it missed measured formation enthalpies by 0.05 eV per atom and volumes by 1.5% on average. Its competing phases and elements may have used any of our builds. Put on one zero, their energies agreed within 0.13 meV per atom in nine of ten, but about one magnetic run in fifty ended in another state."}, "notes": ["A learned potential took the relaxation's first steps, and DFT finished it. No distortion of lower symmetry was looked for, except any that an order of spins or orbitals brings, so the crystal may be unstable against one.", "The values with spin–orbit coupling rest on a further run, with no atom moved. All the others leave it out.", "The hull is built from a list of measured and predicted phases of these elements, in the same method. Most of those were relaxed by a learned potential and then loosely by DFT, which in a few left the potential's cell as it was.", "In our tests the cohesive energies of 22 transition metals missed by 0.4 eV per atom on average, and a compound carries its elements' errors in proportion.", "Without spin–orbit coupling, which lowers free atoms of Tl, Pb, Bi and Po, the cohesive energy is too high.", "The states at the Fermi level are averaged over about 0.1 eV.", "The formation energy is relative to bcc Cs, fcc Au and hcp Tl.", "Our list of phases has no other structure of this formula, so none was compared."], "values": {"formation_energy_eV_per_atom": -0.244, "energy_above_hull_meV_per_atom": 42, "cohesive_energy_eV_per_atom": 2.31, "band_gap_eV": 0.0, "states_at_fermi_level_per_eV_per_atom": 0.49, "unenhanced_sommerfeld_coefficient_mJ_per_K2_per_mol_of_atoms": 1.16, "density_g_per_cm3": 7.86, "volume_Å3_per_atom": 37.63, "magnetic_order": "none", "formation_energy_with_spin_orbit_eV_per_atom": -0.236, "band_gap_with_spin_orbit_eV": 0.0, "states_at_fermi_level_with_spin_orbit_per_eV_per_atom": 0.46, "dimensions_of_bonding": 3, "is_polar": false, "nearest_neighbours_Å": {"Au–Tl": 2.83, "Cs–Au": 3.65}, "neighbours": {"Cs": "5 Au at 3.65 to 4.14 Å, 6 Tl at 3.92 to 4.17 Å and 2 Cs at 4.22 and 4.23 Å", "Au": "3 Tl (1 at 2.83, 1 at 2.87 and 1 at 2.91 Å) and 5 Cs at 3.65 to 4.14 Å", "Tl": "3 Au (1 at 2.83, 1 at 2.87 and 1 at 2.91 Å), 2 Tl at 3.77 and 3.86 Å and 6 Cs at 3.92 to 4.17 Å"}, "lowest_mixture_of_other_formulas": [{"formula": "Cs2Au3Tl", "space_group": "Pmma", "share_of_atoms": 0.667, "formation_energy_eV_per_atom": -0.337, "structure_is_by_analogy": true}, {"formula": "Cs5Tl9", "space_group": "P-62m", "share_of_atoms": 0.283, "formation_energy_eV_per_atom": -0.195, "structure_is_by_analogy": true}, {"formula": "CsTl4", "space_group": "I4/mmm", "share_of_atoms": 0.051, "formation_energy_eV_per_atom": -0.121, "structure_is_from": "Alexandria"}], "energy_above_that_mixture_meV_per_atom": 42}, "structure": {"cell": {"a": 6.859, "b": 7.756, "c": 9.334, "beta": 114.59}, "sites": [["Cs", "4e", 0.1914, 0.1105, 0.3956], ["Au", "4e", 0.3994, 0.6501, 0.2829], ["Tl", "4e", 0.2781, 0.597, 0.5433]], "relaxed_in": "r²SCAN", "before_relaxation": {"source": "a calculated one from the Alexandria database", "space_group": "P2_1/c", "cell": {"a": 6.935, "b": 7.936, "c": 9.44, "beta": 114.69}, "sites": [["Cs", "4e", 0.1952, 0.116, 0.3965], ["Au", "4e", 0.3949, 0.6483, 0.2817], ["Tl", "4e", 0.2755, 0.5961, 0.5445]]}}, "notes_on_the_results": {"notes": ["The relaxed crystal is itself among the listed phases, one from Alexandria.", "No lower state came from starting with parallel spins."]}, "run_times": {"relaxation_and_ground_state": ["The learned potential PET-MAD, first guess at the structure, which DFT may not use (12 atoms): 12 s on 4 vCPUs (AMD EPYC).", "r²SCAN single point, 2 runs (12 atoms): 27 s (24 k-points, spin-polarised) and 36 s (72 k-points, light settings) on 4 vCPUs (Intel Xeon).", "r²SCAN single point, 2 runs (12 atoms, 72 k-points, spin-polarised, light settings): 7 to 8 s each on 16 vCPUs (AMD EPYC).", "r²SCAN relaxation, 2 runs (12 atoms): 20 s (192 k-points, 4 steps) and 25 s (90 k-points, 7 steps) on 16 vCPUs (AMD EPYC).", "r²SCAN single point with band energies (12 atoms, 120 k-points, bands at 180 k-points): 16 s on 16 vCPUs (AMD EPYC).", "r²SCAN single point with density of states (12 atoms, 54 k-points, 432-point k-mesh for the density of states): 37 s on 16 vCPUs (Intel Xeon).", "r²SCAN+SOC single point with density of states (12 atoms, 54 k-points, 432-point k-mesh for the density of states): 77 s on 16 vCPUs (AMD EPYC).", "Together these used 56 vCPU-minutes."]}}